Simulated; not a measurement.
{"material": "amorphous Si₆₂B₂₆Mg₁₂ oxynitride with 59% N", "family": "silicate glasses and oxynitrides", "design": {"base": "Si", "second": "B", "second_percent": 26, "third": "Mg", "third_percent": 12, "fourth": null, "fourth_percent": 0, "nitrogen": 59}, "nominal_atomic_percent": {"B": 11.06, "Mg": 5.1, "N": 33.91, "O": 23.56, "Si": 26.37}, "method": "One cell of this glass, which learned potentials quenched from the melt and DFT then relaxed. One cell's values scatter about the glass's. Springs kept the hot anions from pairing. So fast a quench leaves more disorder than a real glass has, and the composition may really crystallise or unmix. VASP then calculated the cells in r²SCAN+rVV10 at one k-point, without spin. A cell counts as relaxed if no force is over 0.15 eV/Å. A learned potential proposes how the ions follow a strain or a field, and directions in which it slides are pinned. That can leave one cell's modulus a fifth too high. The moduli are Voigt's averages, an upper bound. Neighbours are counted within 1.32 times the cation's usual distance to its three nearest anions, and their means are over the cations. The mean bond length averages each kind of bond's median. The formation energy is from the elements' crystals and molecules, whose runs had their own cutoff and k-meshes, with no correction. The electrons' responses are plain r²SCAN's. The spectrum is of independent electrons on a finer mesh, with the empty bands raised by HSE06's shift. Tauc's line is fitted where α is 30,000 to 200,000 per cm, and no gap is given where it ends well below the cells' lowest transitions. The index is at 633 nm, from ε∞ in a finite field, with that spectrum's dispersion.", "check_against_measurements": {"summary": "Against measurements on dense films and bulk glasses of oxides and oxynitrides, this method's mean error, and its root-mean-square error in a change, were: density 1% low and 5% (45 cases); Young's modulus 18% low and 21% (29 cases); index 1% high and 3% (34 cases); dielectric constant κ 3% low and 37% (76 cases); Tauc gap 13% low and 23% (31 cases, and 1 with no value). Over amorphous materials of all sorts, they were 1% high and 2% for 50 bond lengths, and 1% high and 13% for 53 coordination numbers. No formation energy or thermal conductivity was compared.", "properties": {"density": {"bar": "met", "least_change_taken_as_resolved": "12%"}, "Young's modulus": {"bar": "missed, with an error in a change of 21% (23% among films), against a bar of 11% and 64% for predicting no change", "least_change_taken_as_resolved": "26%"}, "refractive index": {"bar": "missed, with an error in a change of 4.1% among films, against a bar of 3.5% and 19% for predicting no change", "least_change_taken_as_resolved": "7%"}, "dielectric constant κ": {"bar": "missed, with an error in a change of 37% (45% among films), against a bar of 15% and 90% for predicting no change", "least_change_taken_as_resolved": "45%"}, "Tauc gap": {"bar": "missed, with an error in a change of 23%, against a bar of 9% and 39% for predicting no change", "least_change_taken_as_resolved": "26%"}, "mean bond length": {"bar": "missed, with an error in a change of 2.7% among films, against a bar of 2% and 22% for predicting no change", "least_change_taken_as_resolved": "4%"}, "mean coordination number": {"bar": "missed, with an error in a change of 13% (15% among films), against a bar of 10% and 69% for predicting no change", "least_change_taken_as_resolved": "17%"}}}, "atoms_in_the_cell": {"B": 11, "Mg": 5, "N": 33, "O": 24, "Si": 26}, "density_g_per_cm3": 2.636, "youngs_modulus_gpa": 152.296, "mean_coordination": 3.833, "mean_bond_length_angstrom": 1.71, "formation_energy_ev_per_atom": -1.732, "bulk_modulus_gpa": 102.234, "shear_modulus_gpa": 60.835, "failures": [], "structure_from_the_learned_potential": {"cubic_cell_side_angstrom": 10.464, "positions_angstrom": {"B": [[2.19, 6.033, 2.782], [8.422, 2.985, 2.323], [2.347, 9.265, 2.251], [5.769, 9.394, 6.202], [9.062, 9.562, 4.335], [2.281, 0.531, 0.523], [2.462, 1.439, 6.307], [2.719, 8.204, 4.745], [1.53, 9.436, 6.586], [6.444, 7.23, 1.8], [4.673, 3.137, 1.978]], "Mg": [[8.238, 1.032, 10.3], [4.704, 9.386, 0.535], [4.865, 7.968, 3.472], [4.727, 5.634, 1.079], [0.363, 7.94, 3.749]], "N": [[3.035, 10.202, 1.394], [0.395, 6.858, 8.069], [7.589, 7.87, 1.127], [6.012, 8.067, 6.77], [1.914, 5.185, 6.404], [5.729, 3.986, 2.401], [2.787, 6.095, 1.603], [9.563, 8.826, 9.846], [6.466, 5.156, 0.075], [6.871, 9.974, 9.648], [1.441, 6.181, 3.849], [1.342, 9.299, 8.045], [4.177, 9.596, 9.04], [1.592, 8.182, 5.767], [9.029, 4.84, 9.24], [2.504, 1.69, 9.973], [7.848, 2.527, 1.098], [8.773, 8.352, 3.676], [0.829, 0.364, 0.36], [9.036, 3.679, 6.756], [2.826, 8.804, 3.498], [7.541, 4.285, 4.871], [0.892, 4.162, 8.713], [7.514, 7.206, 8.917], [5.647, 0.176, 6.896], [6.716, 4.793, 7.842], [1.663, 0.272, 6.036], [3.781, 3.881, 8.433], [6.347, 6.492, 3.03], [9.807, 1.944, 9.043], [3.267, 7.293, 7.668], [1.04, 8.485, 1.71], [3.596, 1.621, 5.403]], "O": [[0.477, 6.218, 0.227], [5.551, 2.906, 6.644], [1.982, 2.441, 7.085], [1.563, 1.478, 3.645], [8.886, 2.455, 3.445], [5.165, 7.701, 1.393], [6.087, 1.502, 4.502], [2.568, 3.815, 4.191], [10.4, 9.925, 4.276], [8.953, 8.719, 7.264], [9.092, 10.066, 1.546], [10.407, 4.22, 4.565], [4.761, 5.467, 6.387], [8.152, 10.454, 4.84], [5.691, 9.429, 4.791], [4.331, 3.328, 0.617], [5.186, 1.623, 9.218], [2.515, 7.853, 10.082], [8.206, 6.413, 6.376], [3.953, 2.24, 2.694], [10.04, 1.822, 5.453], [3.905, 7.504, 5.138], [6.768, 9.994, 2.6], [8.126, 4.487, 2.335]], "Si": [[6.879, 4.938, 3.455], [10.407, 9.466, 0.744], [0.615, 0.829, 4.8], [3.941, 2.597, 9.653], [7.773, 8.512, 9.977], [5.174, 4.262, 7.426], [9.704, 3.497, 8.306], [2.197, 3.99, 7.651], [4.574, 7.063, 6.598], [2.897, 8.625, 8.706], [5.519, 0.051, 8.681], [0.816, 1.555, 9.649], [7.664, 7.635, 7.27], [9.192, 3.206, 5.004], [2.956, 2.267, 3.944], [1.732, 6.819, 6.956], [7.43, 5.503, 9.222], [5.217, 1.557, 5.89], [0.096, 5.61, 9.233], [7.804, 4.822, 6.464], [1.409, 4.786, 4.801], [6.974, 3.982, 1.11], [1.691, 7.132, 0.775], [8.088, 8.969, 2.296], [10.259, 8.474, 8.314], [6.711, 0.082, 4.12]]}}, "structure_relaxed_by_dft": {"cubic_cell_side_angstrom": 10.46, "positions_angstrom": {"B": [[2.184, 5.995, 2.785], [8.399, 2.975, 2.328], [2.372, 9.276, 2.245], [5.765, 9.389, 6.183], [9.054, 9.529, 4.363], [2.297, 0.541, 0.522], [2.47, 1.429, 6.311], [2.704, 8.191, 4.734], [1.528, 9.428, 6.587], [6.45, 7.23, 1.796], [4.679, 3.146, 1.992]], "Mg": [[8.23, 1.035, 10.302], [4.734, 9.399, 0.534], [4.854, 7.976, 3.46], [4.715, 5.663, 1.085], [0.385, 7.953, 3.711]], "N": [[3.064, 10.207, 1.386], [0.392, 6.848, 8.064], [7.595, 7.872, 1.123], [6.016, 8.061, 6.738], [1.915, 5.183, 6.401], [5.717, 4.014, 2.419], [2.779, 6.077, 1.605], [9.564, 8.829, 9.833], [6.463, 5.187, 0.091], [6.868, 9.98, 9.647], [1.442, 6.181, 3.856], [1.357, 9.28, 8.05], [4.18, 9.602, 9.038], [1.597, 8.178, 5.771], [9.014, 4.844, 9.232], [2.506, 1.714, 9.972], [7.82, 2.533, 1.1], [8.786, 8.345, 3.663], [0.845, 0.369, 0.362], [9.008, 3.65, 6.765], [2.824, 8.805, 3.494], [7.542, 4.287, 4.879], [0.879, 4.151, 8.706], [7.507, 7.216, 8.908], [5.648, 0.173, 6.883], [6.703, 4.784, 7.858], [1.661, 0.267, 6.047], [3.776, 3.896, 8.437], [6.351, 6.513, 3.04], [9.783, 1.937, 9.061], [3.281, 7.291, 7.655], [1.048, 8.481, 1.691], [3.596, 1.606, 5.394]], "O": [[0.471, 6.21, 0.224], [5.549, 2.908, 6.638], [1.987, 2.455, 7.062], [1.544, 1.486, 3.656], [8.857, 2.443, 3.454], [5.166, 7.705, 1.386], [6.091, 1.51, 4.49], [2.572, 3.816, 4.188], [10.396, 9.903, 4.302], [8.96, 8.713, 7.249], [9.088, 10.067, 1.524], [10.405, 4.194, 4.575], [4.776, 5.456, 6.359], [8.124, 10.402, 4.874], [5.666, 9.429, 4.767], [4.38, 3.314, 0.611], [5.187, 1.629, 9.196], [2.541, 7.814, 10.075], [8.201, 6.394, 6.391], [3.95, 2.246, 2.694], [10.008, 1.796, 5.462], [3.899, 7.476, 5.116], [6.785, 10.007, 2.59], [8.112, 4.492, 2.344]], "Si": [[6.872, 4.957, 3.469], [10.416, 9.466, 0.734], [0.609, 0.819, 4.816], [3.946, 2.604, 9.647], [7.774, 8.52, 9.971], [5.166, 4.263, 7.421], [9.687, 3.48, 8.315], [2.193, 3.991, 7.644], [4.578, 7.054, 6.573], [2.913, 8.612, 8.71], [5.522, 0.058, 8.667], [0.813, 1.572, 9.66], [7.662, 7.64, 7.259], [9.178, 3.191, 5.012], [2.95, 2.261, 3.943], [1.735, 6.817, 6.952], [7.42, 5.517, 9.225], [5.216, 1.559, 5.878], [0.087, 5.604, 9.226], [7.791, 4.806, 6.478], [1.405, 4.784, 4.8], [6.959, 3.996, 1.114], [1.694, 7.12, 0.773], [8.1, 8.967, 2.293], [10.263, 8.469, 8.306], [6.704, 0.083, 4.114]]}}, "run_times": ["melt and quench on the learned potential PET-MAD-S 1.6 (with VASP's single points, to correct its pressure), 6 runs (96 to 101 atoms): 4,671 to 5,143 s each on 4 vCPUs (AMD EPYC).", "r²SCAN+rVV10 relaxation in VASP, 6 runs (96 to 101 atoms): 159 to 452 s each on 16 vCPUs (AMD EPYC).", "r²SCAN response to a field in VASP, 4 runs (96 to 101 atoms): 905 to 2,482 s each on 16 vCPUs (AMD EPYC).", "r²SCAN+rVV10 force constants in VASP, 4 runs (96 to 101 atoms): 343 to 544 s each on 16 vCPUs (AMD EPYC).", "r²SCAN+rVV10 elastic constants in VASP, 6 runs (96 to 101 atoms): 738 to 2,128 s each on 16 vCPUs (AMD EPYC).", "HSE06 levels in VASP, 4 runs (96 to 101 atoms): 66 to 143 s each on 16 vCPUs (AMD EPYC).", "r²SCAN optical spectrum in VASP, 4 runs (96 to 101 atoms): 447 to 1,012 s each on 16 vCPUs (AMD EPYC)."]}